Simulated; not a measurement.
{"formula": "SbSeI", "space_group": "Pnma", "property": "the band gap in LAK, TASK, mTASK or HLE17, semilocal stand-ins for a hybrid", "method": {"name": "a meta-GGA made for gaps, starting from the crystal as relaxed in r²SCAN+rVV10", "program": "VASP 6.6.1", "settings": {"functional": "LAK"}, "run_in": "LAK", "in_general": "Each meta-GGA is self-consistent on the ground state's structure and magnetic order, without spin–orbit coupling. In our tests against measured gaps, mean errors for s–p semiconductors and wide-gap insulators were: TASK +0.1 and −0.5 eV, mTASK +0.4 and +0.5, LAK −0.2 and −2.4, HLE17 −0.3 and −1.7, and r²SCAN −0.6 and −2.5. All were low for oxides with empty d shells, and TASK averaged −0.7 in oxides and fluorides. VASP gives the levels, and our own scripts find the band edges. Any check in GPAW calls Libxc through a wrapper of our own for LAK and HLE17, and makes some of its PAW files afresh."}, "values": {"band_gap_in_LAK_in_eV": 1.81, "excess_of_the_least_direct_gap_over_the_band_gap_in_LAK_in_eV": 0.05}, "structure": {"cell": {"a": 8.835, "b": 4.141, "c": 10.497}, "sites": [["Sb", "4c", 0.1154, 0.25, 0.1293], ["Se", "4c", 0.3357, 0.25, 0.4537], ["I", "4c", 0.015, 0.25, 0.6741]], "relaxed_in": "r²SCAN+rVV10", "starting_structure": "a measured one from the Crystallography Open Database"}, "notes_on_the_results": {"notes": ["Band gap in LAK, by VASP, on the structure that r²SCAN+rVV10 gave: 1.81 eV, indirect, from a point near k = (0, 0, 0.44) to a point near k = (0.39, 0, 0.43). At their nearest, the two edges' k-points lie 0.27 Å⁻¹ apart. The least direct gap is 1.86 eV, at a point near k = (0.27, 0, 0.36). Here k is in the reciprocal axes of the conventional cell.", "Band gap in r²SCAN+rVV10 itself, by our DFT code in the ground state: 1.62 eV, indirect, from a point near k = (0, 0, 0.43) to a point near k = (0.37, 0, 0.43)."]}, "run_times": {"this_calculation": ["VASP, LAK ground state and band-edge search (12 atoms, 36 k-points): 8.4 min on 16 vCPUs (AMD EPYC)."]}}